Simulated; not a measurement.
{"formula": "Pt3In2", "space_group": "P6_3/mmc", "property": "Raman spectrum", "method": {"name": "harmonic modes at Γ, from force constants by perturbation theory in r²SCAN", "program": "The DFT code, with our own scripts for the modes and their symmetries", "known_error": "In our tests on 8 metals, half of 23 measured Raman lines were met within 2.1%, but three were 13 to 15% off."}, "notes": ["The lines' areas aren't calculated.", "The k-points can move a metal's low modes far: in our tests a denser mesh raised one by half in one metal, and made a large imaginary one real in another.", "The values leave out spin–orbit coupling."], "caution": "Some of these results are doubtful; see the notes after them.", "values": {"lines_allowed_by_symmetry": 13, "strongest_line_cm-1": null, "strongest_line_percent_of_area": null, "strongest_line_efficiency_1e-9_per_cm_per_sr": null, "total_efficiency_1e-9_per_cm_per_sr": null, "lines": [{"frequency_cm-1": 43, "symmetry": "E2g", "kinetic_energy_and_motion": "Pt 71%, In 29%"}, {"frequency_cm-1": 54, "symmetry": "E1g", "kinetic_energy_and_motion": "Pt 80%, In 20%"}, {"frequency_cm-1": 77, "symmetry": "E2g", "kinetic_energy_and_motion": "In 52%, Pt 48%"}, {"frequency_cm-1": 88, "symmetry": "E2g", "kinetic_energy_and_motion": "Pt 59%, In 41%"}, {"frequency_cm-1": 88, "symmetry": "A1g", "kinetic_energy_and_motion": "In 67%, Pt 33%"}, {"frequency_cm-1": 90, "symmetry": "E1g", "kinetic_energy_and_motion": "Pt 96%"}, {"frequency_cm-1": 102, "symmetry": "E1g", "kinetic_energy_and_motion": "Pt 72%, In 28%"}, {"frequency_cm-1": 114, "symmetry": "E2g", "kinetic_energy_and_motion": "In 53%, Pt 47%"}, {"frequency_cm-1": 129, "symmetry": "A1g", "kinetic_energy_and_motion": "Pt 69%, In 31%"}, {"frequency_cm-1": 144, "symmetry": "E2g", "kinetic_energy_and_motion": "In 77%, Pt 23%"}, {"frequency_cm-1": 180, "symmetry": "E1g", "kinetic_energy_and_motion": "Pt 52%, In 48%"}, {"frequency_cm-1": 181, "symmetry": "E2g", "kinetic_energy_and_motion": "Pt 52%, In 48%"}, {"frequency_cm-1": 184, "symmetry": "A1g", "kinetic_energy_and_motion": "Pt 98%"}], "optical_modes_by_where_symmetry_allows_them": {"Raman": "3A1g + 4E1g + 6E2g", "infrared": "4A2u + 5E1u", "neither Raman nor infrared": "A1u + A2g + 5B1g + B1u + B2g + 3B2u + 4E2u"}}, "structure": {"cell": {"a": 5.612, "c": 13.825}, "sites": [["Pt", "12k", 0.1657, 0.3314, 0.0905], ["In", "2b", 0, 0, 0.25], ["In", "2c", "1/3", "2/3", 0.25], ["In", "4f", "1/3", "2/3", 0.5823]], "relaxed_in": "r²SCAN", "starting_structure": "a calculated one from the Materials Project"}, "ground_state": {"method": "r²SCAN", "program": "dft", "energy_above_hull_meV_per_atom": 0, "magnetic_order": "none"}, "notes_on_the_results": {"notes": ["In r²SCAN the crystal has no gap, so any laser would be in resonance.", "A separate calculation of its harmonic spectrum, by frozen waves, found no imaginary mode at its own wavevectors."]}, "run_times": {"this_property": ["r²SCAN DFPT Γ-point phonons with their ground state (20 atoms, 324 k-points): 99 min on 16 vCPUs (Intel Xeon)."]}}